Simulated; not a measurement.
{"formula": "BiFeIO6", "space_group": "P-31c", "property": "band gap", "method": {"name": "HSE06, without phonons or spin–orbit coupling, but for the values that name the coupling", "program": "dft", "known_error": "In our tests on 44 magnetic insulators of 3d metals, HSE06 missed the measured gap, mostly an edge of absorption, by 0.7 eV on average, and was usually too wide."}, "notes": ["HSE06's band edges were sought on its k-mesh, at points where the ground state's bands lie at or near their edges, and where its own levels pointed to a narrower gap. So a place that symmetry doesn't fix is usually taken from those bands, and is only rough.", "That is with the moments along c, and is only an estimate, since a magnet's band edges may be other states in the two methods.", "Coordinates of k are in the reciprocal axes of the conventional cell.", "The remaining notes are on the crystal's structure and ground state.", "r²SCAN can choose the wrong magnetic order, or give one to a crystal that really has none."], "structure": {"cell": {"a": 5.285, "c": 9.913}, "sites": [["Bi", "2b", 0, 0, 0], ["Fe", "2c", "1/3", "2/3", 0.25], ["I", "2d", "2/3", "1/3", 0.25], ["O", "12i", 0.0075, 0.3698, 0.6409]], "relaxed_in": "r²SCAN", "starting_structure": "a calculated one from the Alexandria database"}, "values": {"band_gap_eV": 1.21, "gap_type": "indirect", "valence_top_at": "near k = (0.18, 0.18, 0.24)", "conduction_bottom_at": "near k = (0.33, 0.33, 0.47)", "least_direct_gap_eV": 1.4, "least_direct_gap_at": "near k = (0.33, 0.33, 0.4)", "band_gap_with_spin_orbit_eV": 1.02}, "ground_state": {"method": "r²SCAN", "program": "dft", "energy_above_hull_meV_per_atom": 104, "band_gap_eV": 0.65, "band_gap_with_spin_orbit_eV": 0.46, "magnetic_order": "antiferromagnetic"}, "notes_on_the_results": {"notes": ["The gap with spin–orbit coupling is HSE06's, less the 0.19 eV that the coupling takes from the gap in r²SCAN on this structure.", "The coupling changes the ground state's gap by at most a third, and on average narrows its direct gaps by under a third of the least one, so the bands are taken not to be inverted by it."]}, "run_times": {"this_property": ["HSE06 single point with band energies (18 atoms, 48 k-points, bands at 5 k-points, spin-polarised): 2.1 min on 16 vCPUs (Intel Xeon)."]}}